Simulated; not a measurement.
{"formula": "BiAuO2", "space_group": "P2_1/m", "property": "refractive index and optical absorption", "method": {"name": "r²SCAN by independent particles, moved to HSE06's gap, without excitons, local fields, phonons or spin–orbit coupling", "program": "dft", "known_error": "In our tests on 54 crystals with direct gaps over 1.2 eV, it missed the refractive index measured below the gap by 3% on average, while Abbe numbers were about a quarter too high, and absorption near the edge was often only half the measured."}, "notes": ["Local fields would lower the index and the absorption most for light polarised perpendicular to its layers. In our tests on four layered semiconductors, that index less the one within the layers was 0.2 to 0.6 too high, so a large birefringence may be half the real one, and a small one many times too small or of the wrong sign. If p, d or f levels of Bi and Au form a band edge, spin–orbit coupling mixes them, which can brighten a weak or forbidden transition, though not one that parity forbids, and can shrink the spread between polarisations.", "The onsets share the error of HSE06's gap. In our tests on 56 compounds of Tl, Pb or Bi, HSE06 without spin–orbit coupling missed the measured gap by 0.5 eV on average, and was usually too wide.", "Coordinates of k are in the reciprocal axes of the conventional cell.", "The remaining notes are on the crystal's structure and ground state.", "In our tests on compounds of Rh, Ir, Pd, Pt or Au with oxygen or a halogen, the gap in r²SCAN was typically 30 to 50% narrower than HSE06's, which may itself be too wide.", "With spin–orbit coupling a gap in r²SCAN is usually too narrow, so it needn't be nearer the real one than the gap without."], "caution": "Some of these results are doubtful; see the notes after them.", "values": {"refractive_index_at_long_wavelengths": 2.56, "electronic_permittivity": 6.56, "refractive_index_at_589_nm": 2.78, "refractive_index_at_589_nm_by_polarisation": {"at 11° from a": 2.57, "along b": 2.85, "at 15° from c": 2.92}, "birefringence_at_long_wavelengths": 0.191, "birefringence_at_589_nm": 0.352, "abbe_number": null, "onset_of_direct_absorption_at_1_per_μm_eV": 2.51, "onset_above_band_gap_eV": 0.66, "onset_of_direct_absorption_at_10_per_μm_eV": 3.04, "direct_absorption_at_589_nm_per_μm": 0, "efficiency_of_an_ideal_solar_cell_0.5_μm_thick_by_direct_absorption_percent": 8.6}, "structure": {"cell": {"a": 6.435, "b": 3.612, "c": 6.717, "beta": 116.11}, "sites": [["Bi", "2e", 0.0695, 0.25, 0.2657], ["Au", "2e", 0.4706, 0.25, 0.8115], ["O", "2e", 0.1215, 0.25, 0.6925], ["O", "2e", 0.8172, 0.25, 0.9171]], "relaxed_in": "r²SCAN", "starting_structure": "a calculated one from the Materials Project"}, "ground_state": {"method": "r²SCAN", "program": "dft", "energy_above_hull_meV_per_atom": 49, "magnetic_order": "none"}, "notes_on_the_results": {"notes": ["Every transition is moved up by 0.56 eV, which makes the least direct gap 2.46 eV, as in HSE06. The band gap in HSE06 is 1.85 eV, and without phonons nothing is absorbed between the two.", "The transition across r²SCAN's least direct gap, at a point near k = (0, 0.38, 0.5), is weak: its Kane energy 2|p|²/m is 0.73 eV, as a mean over polarisations. The first transition at that point whose mean Kane energy is 1 eV or more lies 1.18 eV higher.", "Some polarisation reaches 1 per μm at 2.46 eV, and at 3.00 eV all of them do, a spread of 0.54 eV. The first polarisation lies along b and the last nearly perpendicular to the bc plane, 90° apart.", "Up to 9 eV, the mean ε₂, smoothed, has a peak of 8.7 at 4.7 eV.", "The mean index rises by 0.3229 from 656 to 486 nm, for an Abbe number of 5.5, which doesn't count, since the crystal absorbs at or near those wavelengths.", "Sunlight (AM1.5G) offers 18.2 mA/cm² above the band gap of 1.85 eV, of which a film 500 nm thick on a mirror, with no reflection at its front, absorbs 6.2 by direct transitions. With only the radiative loss of a perfect absorber with that gap, a film's efficiency would be 8.6%. With so indirect a gap a real film also absorbs with a phonon's help, as silicon does, and could be far more efficient.", "Spin–orbit coupling, which is left out, narrows the least direct gap by 0.24 eV, and may move the onsets by as much.", "The remaining notes are on the crystal's structure and ground state.", "Learned potentials relaxed some other structures of this formula and put them higher, and DFT didn't calculate them, so one may still be lower."]}, "run_times": {"this_property": ["HSE06 single point with band energies (8 atoms, 128 k-points, bands at 2 k-points): 27 s on 16 vCPUs (Intel Xeon).", "r²SCAN single point with independent-particle optics, 2 runs (8 atoms, 120 k-points): 15 s (1 k-point for the optics, 13 empty bands) and 4.5 min (29 empty bands) on 4 vCPUs (AMD EPYC).", "Together these used 26 vCPU-minutes."]}}